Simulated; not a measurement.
{"formula": "Ca8Au2Bi", "space_group": "C2/m", "property": "Mössbauer parameters", "of": {"nucleus": "197Au"}, "method": {"name": "r²SCAN", "program": "dft", "known_error": "Those of linear gold(I) were 11 to 38% too small, and those of square-planar gold(III) up to 1.9 mm/s off, most of all where the measured one is near zero."}, "notes": ["Spin–orbit coupling is left out, which can move the gradients at and beside Au and Bi. In our tests it moved some heavy elements' by next to nothing, and Bi's in Bi₂Se₃ by over half.", "The line was fitted to shifts from −1.47 to +2.45 mm/s, so one outside that range may be further off."], "values": {"sites": {"Au": {"isomer_shift_mm_per_s": null, "quadrupole_splitting_mm_per_s": 1.15, "Vzz_1e21_V_per_m2": 10.2, "asymmetry": 0.62, "Vzz_axis": "at 21° to its shortest bond (to Ca)"}}}, "structure": {"cell": {"a": 9.381, "b": 13.939, "c": 5.661, "beta": 103.96}, "sites": [["Ca", "4g", 0, 0.2421, 0], ["Ca", "4i", 0.3826, 0, 0.2009], ["Ca", "8j", 0.1998, 0.1336, 0.5882], ["Au", "4h", 0, 0.3143, 0.5], ["Bi", "2a", 0, 0, 0]], "relaxed_in": "r²SCAN", "starting_structure": "a calculated one from the Alexandria database"}, "ground_state": {"method": "r²SCAN", "program": "dft", "energy_above_hull_meV_per_atom": 88, "magnetic_order": "none"}, "notes_on_the_results": {"notes": ["The parameters are for atoms at rest. Velocities are for the γ ray of 77.3 keV. The splitting has the sign of eQVzz, for the ground level's tabulated quadrupole moment Q of +547 mb (Stone, IAEA, INDC(NDS)-0833, 2021).", "At Au the isomer shift comes out as +6.84 mm/s.", "By Löwdin's projections in the DFT code, Au's d orbitals hold 9.64 electrons, and dxy + dx²−y² − (dxz + dyz)/2 − dz² is 0.00, with z along the axis of Vzz. These counts move charge from anions to cations, so they compare only between sites with like neighbours, and to about 0.03 electron. A positive imbalance makes Vzz more positive, but uneven p orbitals, which aren't counted, often outweigh it.", "The isomer shift is against a source in Pt, from the density at the nucleus by a straight line that is fitted to the measured shifts of 12 sites. It misses those by nearly a fifth of their range, so the shift isn't given as a value."]}, "run_times": {"this_property": ["r²SCAN single point with electric field gradients (11 atoms, 588 k-points): 3.0 min on 4 vCPUs (Intel Xeon).", "r²SCAN single point with electric field gradients on a coarser k-mesh as a check (11 atoms, 270 k-points): 81 s on 4 vCPUs (Intel Xeon).", "r²SCAN single point (11 atoms, 270 k-points): 20 s on 16 vCPUs (AMD EPYC).", "Together these used 23 vCPU-minutes."]}}